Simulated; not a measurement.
{"formula": "Ca2CoC4", "space_group": "Ibam", "property": "plasma frequency and Fermi velocity", "method": {"name": "r²SCAN", "program": "The DFT code and BoltzTraP2 26.3.1", "known_error": "In our tests on 28 metals, its plasma frequencies missed the measured ones by 13% in the median and were mostly too high, most of all in the magnets Fe and FeSn, at 1.7 and 2.6 times the measured."}, "notes": ["BoltzTraP2 interpolated the bands from 6926 irreducible k-points. The sums over the Fermi surface are at 300 K, without spin–orbit coupling, averaged over magnetic domains. The plasma frequency is Drude's, unscreened. All electrons are taken to have one mean free path λ, which isn't calculated. Correlations that make electrons heavier are left out.", "These are the figures of the magnetic order that is given, and can change much with that order.", "The remaining notes are on the crystal's structure and ground state.", "r²SCAN puts the magnetic metals Cr, Fe and Co too low in energy beside many of their compounds, so one that has been made can seem unstable, most of all where that element is among its competing phases.", "r²SCAN can give a metal moments that are too large, or that the real one lacks, and can choose the wrong order."], "caution": "Some of these results are doubtful; see the notes after them.", "structure": {"cell": {"a": 7.424, "b": 10.405, "c": 5.027}, "sites": [["Ca", "8j", 0.1691, 0.3566, 0], ["Co", "4a", 0, 0, 0.25], ["C", "8j", 0.1673, 0.0812, 0], ["C", "8j", 0.1727, 0.6302, 0]], "relaxed_in": "r²SCAN", "starting_structure": "a calculated one from the Alexandria database"}, "values": {"plasma_frequency_eV": 0.87, "rms_fermi_velocity_1e5_m_per_s": 2.06, "resistivity_times_mean_free_path_1e-16_ohm_m2": 143, "lowest_plasma_frequency_eV": 0.39, "highest_plasma_frequency_eV": 1.37, "resistivity_times_mean_free_path_along_best_axis_1e-16_ohm_m2": 60.3, "resistivity_times_mean_free_path_along_worst_axis_1e-16_ohm_m2": 543}, "ground_state": {"method": "r²SCAN", "program": "dft", "energy_above_hull_meV_per_atom": 99, "magnetic_order": "antiferromagnetic"}, "notes_on_the_results": {"notes": ["The plasma frequency is 1.37 eV along c, 0.51 along a and 0.39 along b, with a root mean square of 0.87. On their own k-mesh, these sums have 0.095 states per eV and atom at the Fermi level.", "The resistivity times λ is 60.3 × 10⁻¹⁶ Ω m² along c, 398 along a and 543 along b, with a harmonic mean of 143.", "In this method it has few carriers, whose number rests on a slight overlap of the bands, so these figures are only rough.", "The remaining notes are on the crystal's structure and ground state.", "In its magnetic order, a distortion shifts atoms by up to 0.02 Å, which is averaged out in the structure that is given."]}, "run_times": {"this_property": ["r²SCAN single point with band energies, 26 runs (28 atoms, 288 k-points, spin-polarised): from 2.4 min (bands at 320 k-points) to 7.1 min (bands at 469 k-points) on 16 vCPUs, summing to 79 min.", "BoltzTraP2, band interpolation and Boltzmann transport, 4 runs (28 atoms, 10 bands): from 3 s (123 irreducible k-points) to 31 s (2,347 irreducible k-points) on 4 vCPUs (AMD EPYC), summing to 42 s.", "BoltzTraP2, band interpolation and Boltzmann transport (28 atoms, 10 bands, 6,926 irreducible k-points): 1.8 min on 32 vCPUs (AMD EPYC).", "Together these used 22 vCPU-hours."]}}